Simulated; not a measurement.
{"formula": "Li2TlPdBr6", "space_group": "P-1", "property": "altermagnetism and spin splitting", "method": {"name": "r²SCAN+rVV10", "program": "dft", "known_error": "Its classing of a given order agreed with a second analysis for all 137 antiferromagnets in our tests, so it is as sure as the calculated order and structure."}, "notes": ["The values leave out spin–orbit coupling.", "The remaining notes are on the crystal's structure and ground state.", "Without a U, the gap in r²SCAN+rVV10 of a compound with moments on an open d shell can be several times too narrow.", "r²SCAN+rVV10 can choose the wrong magnetic order, or give one to a crystal that really has none."], "structure": {"cell": {"a": 6.522, "b": 6.572, "c": 8.237, "alpha": 89.96, "beta": 68.01, "gamma": 62.44}, "sites": [["Li", "2i", 0.3518, 0.8338, 0.4939], ["Tl", "1a", 0, 0, 0], ["Pd", "1g", 0, 0.5, 0.5], ["Br", "2i", 0.1365, 0.7466, 0.3079], ["Br", "2i", 0.1925, 0.5527, 0.6959], ["Br", "2i", 0.4517, 0.1108, 0.2906]], "relaxed_in": "r²SCAN+rVV10", "starting_structure": "a calculated one from the Alexandria database"}, "values": {"is_altermagnet": false, "largest_spin_moment_within_a_sphere_μB": 0.48}, "ground_state": {"method": "r²SCAN+rVV10", "program": "dft", "energy_above_hull_meV_per_atom": 61, "magnetic_order": "antiferromagnetic"}, "notes_on_the_results": {"notes": ["In the calculated order, spins are opposed in all of the Pd–Pd pairs at 6.52 Å and in all at 6.57 Å. The real crystal's pattern can be another.", "It isn't an altermagnet, since a translation takes one spin's atoms to the other's, which makes the two spins' bands the same at every k-point. None of the orders that were searched is one."]}}